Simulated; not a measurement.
{"formula": "KFeCr2O7(O2)", "space_group": "P2_1/m", "property": "magnetic ground state among collinear orders", "method": {"name": "r²SCAN+U (U = 2.5 eV on Fe and 1 eV on Cr)", "program": "dft", "known_error": "On oxides and halides with a U in our tests, it told rightly whether a magnet has a net moment or is an antiferromagnet in 158 of 184, missed measured ordered moments by 0.3 μB on average, and gave an order to 10 of 11 that really have none. Its competing phases and elements may have used any of our builds. Put on one zero, their energies agreed within 0.13 meV per atom in nine of ten, but about one magnetic run in fifty ended in another state."}, "notes": ["The moments are spins alone, and a site's is that within a sphere whose radius is about 0.4 of its atom's shortest bond.", "A label such as Cr1 counts that element's sites, in the structure's order.", "In our tests on oxides, the gap in r²SCAN with a U missed measured ones by 0.5 eV on average, and was about as often too wide as too narrow."], "caution": "Some of these results are doubtful; see the notes after them.", "values": {"magnetic_order": "ferromagnetic", "kind_of_order_is_decided_in_this_method": false, "net_moment_μB_per_formula_unit": 5.0, "magnetisation_T": 0.3, "site_moments_μB": {"Fe": 3.91, "Cr1": 0.05, "Cr2": 0.06, "O3": 0.15, "O4": 0.06, "O6": 0.05, "O7": 0.06}, "list_of_orders": [{"order": "spins opposed in half of the Fe–Fe pairs at 5.47 Å and none at 7.50 Å", "energy_meV_per_magnetic_atom": -0.4}, {"order": "spins opposed in half of the Fe–Fe pairs at 5.47 Å and all at 7.50 Å", "energy_meV_per_magnetic_atom": -0.4}, {"order": "parallel spins", "energy_meV_per_magnetic_atom": 0}, {"order": "spins opposed in none of the Fe–Fe pairs at 5.47 Å and all at 7.50 Å", "energy_meV_per_magnetic_atom": 0.0}]}, "structure": {"cell": {"a": 7.5, "b": 5.463, "c": 9.562, "beta": 93.09}, "sites": [["K", "2e", 0.018, 0.25, 0.2075], ["Fe", "2e", 0.525, 0.25, 0.2481], ["Cr", "2e", 0.2085, 0.25, 0.6187], ["Cr", "2e", 0.714, 0.25, 0.9017], ["O", "2e", -0.0022, 0.25, 0.6118], ["O", "2e", 0.2614, 0.25, 0.442], ["O", "2e", 0.4453, 0.25, 0.4385], ["O", "2e", 0.6271, 0.25, 0.0551], ["O", "2e", 0.928, 0.25, 0.9234], ["O", "4f", 0.2856, 0.4996, 0.6975], ["O", "4f", 0.3469, 0.5007, 0.1871]], "relaxed_in": "r²SCAN+U (U = 2.5 eV on Fe and 1 eV on Cr)", "starting_structure": "a calculated one from the Alexandria database"}, "ground_state": {"method": "r²SCAN+U", "program": "dft", "energy_above_hull_meV_per_atom": 91}, "notes_on_the_results": {"notes": ["By their coarse meshes of k-points, the list's energies can be several meV off.", "The lowest orders that were compared lie within 1 meV per magnetic atom of each other, so in this method the crystal would order only below about 10 K, if at all, unless other pairs of spins couple more strongly.", "The magnetic order is undecided, since the lowest states are too close to rank with confidence. One of them has opposed spins and no net moment, and the values are for another.", "No state is clearly lower than this one, of those found from 11 collinear starts. The list's distances and energies, per Fe, are from rougher runs with fewer k-points, on the structure relaxed from parallel spins. With the full k-points, and relaxed only where that promised a gain, the best other state lies 0.4 meV per Fe lower. That is so slight that parallel spins are shown by convention. The gap depends on the order: in r²SCAN+U and on the same k-points, another state, with opposed spins and no net moment, has a gap that is 0.10 eV wider. In the rougher runs, an opposed order at +0.5 meV per Fe has a gap in r²SCAN+U that is 0.37 eV wider than parallel spins'. The list leaves out further states, from +0.5 up."]}}